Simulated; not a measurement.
{"series": "Ions by the loss of H from MH(OEt)2, in the gas", "what_changes": "the central atom, M", "about": "These values are gathered from the members' own records, and the series may have further members that aren't given here. A pair of members is compared in the methods that have both. The methods disagree on it if two put it in opposite orders, each by more than any stated margin, and it's otherwise too close to tell if one is within that margin. Signs are counted likewise. A percentage is null where the mean size is within the margin. Agreement between methods doesn't show that they're right.", "quantities": [{"quantity": "the threshold at 0 K of dissociative attachment, with the electron on what is lost, in eV", "methods_and_checks": ["A threshold is the least energy that an electron has to bring for the parts at rest, with no barrier or resonance calculated, and a negative one means that the step gives out energy. Single points in PySCF, in a triple-zeta basis with diffuse functions (quadruple zeta for CCSD(T)), on ωB97X-D3(BJ) structures, with a shared spin–orbit shift and, unless the value is vertical, zero-point energy. A member may never have been made. Each ion has the lowest form that any start reached. Other isomers weren't searched for, and may lie lower. Thresholds of attachment aren't checked against measurements."], "members": [{"member": "e⁻ + YH(OEt)2 → Y(OEt)2 + H⁻", "ωB97M-V": 2.26, "PBE0-D3(BJ)": 2.15, "r²SCAN-D4": 2.11, "B2GP-PLYP-D3(BJ)": 2.28, "CCSD(T)": 2.2}, {"member": "e⁻ + LaH(OEt)2 → La(OEt)2 + H⁻", "ωB97M-V": 2.13, "PBE0-D3(BJ)": 2.06, "r²SCAN-D4": 1.99, "B2GP-PLYP-D3(BJ)": 2.14, "CCSD(T)": 2.03}, {"member": "e⁻ + SiH(OEt)2 → Si(OEt)2 + H⁻", "ωB97M-V": 0.79, "PBE0-D3(BJ)": 1.2, "r²SCAN-D4": 1.25, "B2GP-PLYP-D3(BJ)": 1.19, "CCSD(T)": 0.96}], "agreement": {"margin": 0.05, "all methods": {"on_each_member's_sign": {"agree": 3, "disagree": 0}, "on_each_pair's_order": {"agree": 3, "disagree": 0}}, "PBE0-D3(BJ) against ωB97M-V": {"on_each_member's_sign": {"agree": 3, "disagree": 0}, "on_each_pair's_order": {"agree": 3, "disagree": 0}, "mean_difference": 0.0767, "mean_absolute_difference_as_percent_of_the_mean_size": 11.4, "mean_absolute_difference_in_changes_between_members_as_percent_of_their_mean_size": 35.4}, "r²SCAN-D4 against ωB97M-V": {"on_each_member's_sign": {"agree": 3, "disagree": 0}, "on_each_pair's_order": {"agree": 3, "disagree": 0}, "mean_difference": 0.0567, "mean_absolute_difference_as_percent_of_the_mean_size": 14.5, "mean_absolute_difference_in_changes_between_members_as_percent_of_their_mean_size": 41.5}, "B2GP-PLYP-D3(BJ) against ωB97M-V": {"on_each_member's_sign": {"agree": 3, "disagree": 0}, "on_each_pair's_order": {"agree": 3, "disagree": 0}, "mean_difference": 0.143, "mean_absolute_difference_as_percent_of_the_mean_size": 8.3, "mean_absolute_difference_in_changes_between_members_as_percent_of_their_mean_size": 26.5}, "CCSD(T) against ωB97M-V": {"on_each_member's_sign": {"agree": 3, "disagree": 0}, "on_each_pair's_order": {"agree": 3, "disagree": 0}, "mean_difference": 0.00333, "mean_absolute_difference_as_percent_of_the_mean_size": 6.4, "mean_absolute_difference_in_changes_between_members_as_percent_of_their_mean_size": 18.4}}}, {"quantity": "the threshold at 0 K of dissociative ionisation, in eV", "methods_and_checks": ["A threshold is the least energy that an electron has to bring for the parts at rest, with no barrier or resonance calculated, and a negative one means that the step gives out energy. Single points in PySCF, in a triple-zeta basis with diffuse functions (quadruple zeta for CCSD(T)), on ωB97X-D3(BJ) structures, with a shared spin–orbit shift and, unless the value is vertical, zero-point energy. A member may never have been made. Each ion has the lowest form that any start reached. Other isomers weren't searched for, and may lie lower. The check that follows covers only the members that are marked as within it. On 16 measured thresholds of dissociative ionisation (of halomethanes, three hydrides and three carbonyls), ωB97M-V is off by a mean of 0.25 eV (2.1%), which passes the limit of 3% that was set beforehand, as do its trends."], "members": [{"member": "e⁻ + YH(OEt)2 → Y(OEt)2⁺ + H + 2 e⁻", "ωB97M-V": 8.36, "PBE0-D3(BJ)": 8.13, "r²SCAN-D4": 8.14, "B2GP-PLYP-D3(BJ)": 8.18, "CCSD(T)": 8.35}, {"member": "e⁻ + LaH(OEt)2 → La(OEt)2⁺ + H + 2 e⁻", "ωB97M-V": 7.56, "PBE0-D3(BJ)": 7.4, "r²SCAN-D4": 7.41, "B2GP-PLYP-D3(BJ)": 7.4, "CCSD(T)": 7.5}, {"member": "e⁻ + SiH(OEt)2 → Si(OEt)2⁺ + H + 2 e⁻", "ωB97M-V": 9.93, "PBE0-D3(BJ)": 9.94, "r²SCAN-D4": 9.94, "B2GP-PLYP-D3(BJ)": 9.91, "CCSD(T)": 10.08}], "agreement": {"margin": 0.05, "all methods": {"on_each_member's_sign": {"agree": 3, "disagree": 0}, "on_each_pair's_order": {"agree": 3, "disagree": 0}}, "PBE0-D3(BJ) against ωB97M-V": {"on_each_member's_sign": {"agree": 3, "disagree": 0}, "on_each_pair's_order": {"agree": 3, "disagree": 0}, "mean_difference": -0.127, "mean_absolute_difference_as_percent_of_the_mean_size": 1.5, "mean_absolute_difference_in_changes_between_members_as_percent_of_their_mean_size": 10.1}, "r²SCAN-D4 against ωB97M-V": {"on_each_member's_sign": {"agree": 3, "disagree": 0}, "on_each_pair's_order": {"agree": 3, "disagree": 0}, "mean_difference": -0.12, "mean_absolute_difference_as_percent_of_the_mean_size": 1.5, "mean_absolute_difference_in_changes_between_members_as_percent_of_their_mean_size": 9.7}, "B2GP-PLYP-D3(BJ) against ωB97M-V": {"on_each_member's_sign": {"agree": 3, "disagree": 0}, "on_each_pair's_order": {"agree": 3, "disagree": 0}, "mean_difference": -0.12, "mean_absolute_difference_as_percent_of_the_mean_size": 1.4, "mean_absolute_difference_in_changes_between_members_as_percent_of_their_mean_size": 6.8}, "CCSD(T) against ωB97M-V": {"on_each_member's_sign": {"agree": 3, "disagree": 0}, "on_each_pair's_order": {"agree": 3, "disagree": 0}, "mean_difference": 0.0267, "mean_absolute_difference_as_percent_of_the_mean_size": 0.9, "mean_absolute_difference_in_changes_between_members_as_percent_of_their_mean_size": 8.9}}}, {"quantity": "the threshold at 0 K of dissociative attachment, with the electron on what remains, in eV", "methods_and_checks": ["A threshold is the least energy that an electron has to bring for the parts at rest, with no barrier or resonance calculated, and a negative one means that the step gives out energy. Single points in PySCF, in a triple-zeta basis with diffuse functions (quadruple zeta for CCSD(T)), on ωB97X-D3(BJ) structures, with a shared spin–orbit shift and, unless the value is vertical, zero-point energy. A member may never have been made. Each ion has the lowest form that any start reached. Other isomers weren't searched for, and may lie lower. Thresholds of attachment aren't checked against measurements."], "members": [{"member": "e⁻ + YH(OEt)2 → Y(OEt)2⁻ + H", "ωB97M-V": 2.23, "PBE0-D3(BJ)": 2.04, "r²SCAN-D4": 2.16, "B2GP-PLYP-D3(BJ)": 2.04, "CCSD(T)": 1.97}, {"member": "e⁻ + LaH(OEt)2 → La(OEt)2⁻ + H", "ωB97M-V": 2.26, "PBE0-D3(BJ)": 2.09, "r²SCAN-D4": 2.22, "B2GP-PLYP-D3(BJ)": 2.04, "CCSD(T)": 1.96}, {"member": "e⁻ + SiH(OEt)2 → Si(OEt)2⁻ + H", "ωB97M-V": 1.87, "PBE0-D3(BJ)": 1.87, "r²SCAN-D4": 1.95, "B2GP-PLYP-D3(BJ)": 1.97, "CCSD(T)": 1.91}], "agreement": {"margin": 0.05, "all methods": {"on_each_member's_sign": {"agree": 3, "disagree": 0}, "on_each_pair's_order": {"agree": 1, "disagree": 0, "too_close_to_tell": 2}}, "PBE0-D3(BJ) against ωB97M-V": {"on_each_member's_sign": {"agree": 3, "disagree": 0}, "on_each_pair's_order": {"agree": 2, "disagree": 0, "too_close_to_tell": 1}, "mean_difference": -0.12, "mean_absolute_difference_as_percent_of_the_mean_size": 5.7, "mean_absolute_difference_in_changes_between_members_as_percent_of_their_mean_size": 48.7}, "r²SCAN-D4 against ωB97M-V": {"on_each_member's_sign": {"agree": 3, "disagree": 0}, "on_each_pair's_order": {"agree": 2, "disagree": 0, "too_close_to_tell": 1}, "mean_difference": -0.01, "mean_absolute_difference_as_percent_of_the_mean_size": 3.0, "mean_absolute_difference_in_changes_between_members_as_percent_of_their_mean_size": 38.5}, "B2GP-PLYP-D3(BJ) against ωB97M-V": {"on_each_member's_sign": {"agree": 3, "disagree": 0}, "on_each_pair's_order": {"agree": 2, "disagree": 0, "too_close_to_tell": 1}, "mean_difference": -0.103, "mean_absolute_difference_as_percent_of_the_mean_size": 8.0, "mean_absolute_difference_in_changes_between_members_as_percent_of_their_mean_size": 82.1}, "CCSD(T) against ωB97M-V": {"on_each_member's_sign": {"agree": 3, "disagree": 0}, "on_each_pair's_order": {"agree": 1, "disagree": 0, "too_close_to_tell": 2}, "mean_difference": -0.173, "mean_absolute_difference_as_percent_of_the_mean_size": 9.4, "mean_absolute_difference_in_changes_between_members_as_percent_of_their_mean_size": 87.2}}}]}